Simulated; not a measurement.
{"formula": "Ta2N", "space_group": "P-31m", "property": "a calculation that gave no result", "of": {"calculation": "a core-hole calculation", "settings": {"element": "Ta"}}, "method": {"name": "a core-hole calculation, for the crystal as relaxed in r²SCAN", "program": "VASP 6.6.1"}, "structure": {"cell": {"a": 5.292, "c": 4.928}, "sites": [["Ta", "6k", 0.3333, 0, 0.2466], ["N", "1a", 0, 0, 0], ["N", "2d", "1/3", "2/3", 0.5]], "relaxed_in": "r²SCAN", "starting_structure": "a calculated one from the Materials Project"}, "ground_state": {"method": "r²SCAN", "program": "our DFT code", "energy_above_hull_meV_per_atom": 0, "magnetic_order": "none"}, "notes_on_the_results": {"notes": ["The electrons did not reach self-consistency."]}, "run_times": {"this_calculation": ["VASP, r²SCAN ground state with its core levels (9 atoms, 10×10×10 k-mesh): 88 s on 16 vCPUs (AMD EPYC).", "VASP, r²SCAN ΔSCF core-level binding energy from a ground state and a core-hole run, with its SCF unconverged (54 atoms, 48 k-points): 4.9 h on 16 vCPUs (AMD EPYC).", "Together these used 78 vCPU-hours."]}}